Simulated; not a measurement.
{"material": "amorphous Hf₅₁Al₃₄Si₁₅ oxide", "nominal_atomic_percent": {"Al": 12.01, "Hf": 18.02, "O": 64.66, "Si": 5.3}, "how_its_cells_were_made": "The learned potential PET-MAD-S 1.6 cooled 6 melts of about 100 atoms (starting temperature 3900 to 4400 K) at 86 to 96 K/ps, with its pressure corrected to DFT's, to 45% of their starting temperature, and then to 300 K in a few ps. VASP, in r²SCAN+rVV10 without spin, then relaxed each glass's atoms and volume at 0 K. Springs kept the hot anions from pairing. So fast a quench leaves more disorder than a real glass has, and the composition may really crystallise or unmix.", "cell": "Number 2 of 6. One cell's values scatter about the glass's.", "atoms_in_the_cell": {"Al": 12, "Hf": 18, "O": 64, "Si": 5}, "structure": {"method": "A learned potential's quench, last relaxed in r²SCAN+rVV10 by our DFT code.", "cubic_cell_side_angstrom": 10.614, "positions_angstrom": {"Al": [[8.94, 8.42, 8.3], [8.59, 5.29, 9.78], [2.06, 3.37, 6.44], [5.75, 4.86, 9.55], [1.39, 9.4, 1.68], [3.58, 2.65, 8.7], [5.38, 7.72, 3.13], [3.9, 8.01, 0.78], [0.27, 3.61, 8.57], [3.85, 10.57, 2.8], [6.79, 0.66, 1.21], [0.45, 8.45, 4.07]], "Hf": [[5.3, 4.12, 6.42], [10.33, 3.86, 1.21], [2.45, 8.85, 8.84], [6.66, 1.84, 4.15], [3.14, 6.83, 5.83], [5.45, 10.46, 9.16], [0.46, 0.14, 7.26], [8.4, 9.73, 3.74], [3.72, 0.52, 6.29], [7.32, 8.09, 0.96], [4.8, 2.84, 1.24], [7.99, 6.77, 5.01], [7.99, 2.3, 9.39], [1.57, 1.36, 0.15], [7.36, 4.81, 2.04], [9.3, 3.33, 5.92], [7.1, 10.29, 6.59], [1.16, 1.47, 3.82]], "O": [[0.41, 8.35, 8.09], [1.14, 7.25, 5.45], [7.41, 8.79, 5.3], [8.25, 6.67, 8.69], [1.99, 3.2, 8.29], [1.33, 0.2, 9.06], [7.0, 3.13, 5.77], [10.13, 2.22, 4.55], [0.46, 10.08, 3.27], [9.26, 7.44, 6.65], [4.75, 4.03, 4.51], [8.51, 0.81, 0.15], [8.94, 8.84, 10.02], [0.77, 2.28, 1.99], [7.71, 0.79, 2.71], [3.19, 6.45, 1.21], [1.46, 1.5, 6.21], [0.84, 5.36, 1.76], [0.15, 2.56, 10.14], [8.89, 9.28, 1.74], [6.11, 1.75, 10.54], [0.1, 9.4, 5.66], [7.04, 8.59, 8.01], [5.53, 0.65, 5.2], [3.88, 0.91, 8.6], [8.12, 0.69, 5.14], [2.13, 3.26, 4.6], [10.28, 4.92, 9.62], [8.08, 6.22, 0.65], [5.54, 7.31, 1.31], [4.78, 3.92, 8.48], [6.8, 8.81, 2.87], [9.1, 10.11, 7.57], [2.12, 8.6, 0.26], [5.19, 0.97, 2.26], [2.48, 0.27, 1.72], [3.89, 2.53, 6.65], [0.37, 4.08, 6.74], [0.26, 10.38, 0.66], [2.68, 5.69, 3.7], [2.34, 9.8, 6.97], [5.68, 6.54, 9.15], [8.86, 5.1, 5.3], [4.06, 8.89, 2.42], [4.27, 8.92, 9.81], [6.37, 3.17, 2.63], [5.12, 9.9, 7.21], [9.4, 7.84, 3.92], [3.03, 0.46, 4.3], [1.41, 7.81, 2.71], [4.58, 7.5, 4.7], [6.46, 6.15, 6.63], [7.31, 4.24, 8.89], [6.47, 9.8, 0.27], [3.29, 2.48, 10.51], [9.07, 4.22, 2.7], [3.07, 7.37, 7.71], [5.66, 4.51, 0.61], [8.41, 3.67, 0.35], [3.27, 4.94, 6.33], [6.79, 6.25, 3.42], [3.35, 3.48, 2.39], [6.93, 1.0, 8.22], [9.42, 2.5, 7.91]], "Si": [[9.35, 10.05, 0.39], [2.02, 6.3, 2.26], [3.26, 4.14, 3.84], [0.14, 7.98, 6.53], [6.75, 6.97, 8.04]]}}, "density": {"method": "The volume that VASP's r²SCAN+rVV10 gave after the learned potential's quench.", "known_error": "It was 4% from the measured density (root mean square) in 45 oxide glasses and dense films.", "g_per_cm3": 6.53}, "thermal_conductivity": {"method": "Calculated by the harmonic theory of Allen and Feldman, in r²SCAN+rVV10 without spin, by our plane-wave PAW DFT code. That relaxed the cell's atoms again at its volume, to 0.003 eV/Å, and found its force constants by perturbation theory, at 500 eV and Γ. They were interpolated to 4×4×4 wavevectors, with the long-ranged forces of the Born charges. A mode's diffusivity sums its couplings to the others by the heat flux, and we gave that sum's delta function a Gaussian's standard deviation of 1.3 meV, which is four spacings of the lower half of the modes. The modes have Bose–Einstein statistics, and the structure is frozen at every temperature. Anharmonicity, the long free paths of sound waves, any electrons' heat and a film's interfaces are left out.", "known_error": "It usually reads low, and it failed its check on films. For about 55 bulk oxide glasses at room temperature, it gave a median 0.8 of the measured value, and 0.65 to 1.1 for eight in ten. About a quarter of those were measured as diffusivities, which we multiplied by our own heat capacities. For 19 oxide and nitride films the median was 0.8 too, but that range was 0.5 to 1.6, and it predicted the changes between one laboratory's films no better than assuming none. In–Zn and In–Ga–Zn oxides read 0.45 to 0.75, and no oxide of Hf or Zr could be checked. Other temperatures are nearly unchecked, and the cold values can be much lower still, as Si₃N₄'s was at 100 K.", "at_300_k_w_per_m_k": 0.797, "along_x_y_and_z_at_300_k_w_per_m_k": [0.805, 0.726, 0.86], "by_temperature_w_per_m_k": {"100 K": 0.359, "150 K": 0.514, "200 K": 0.636, "250 K": 0.729, "300 K": 0.797, "400 K": 0.886, "500 K": 0.937, "600 K": 0.969}}, "dielectric_response": {"method": "Perturbation theory in r²SCAN+rVV10 by our DFT code, on a shifted 2×2×2 mesh, with the ions' part from the harmonic modes at Γ. One soft mode can dominate that part in a cell.", "known_error": "These weren't themselves checked against measurements. In 356 oxide cells both constants were a median 2% above those of a method in VASP, whose static constant erred by about 25% against measured oxides. That one was 1.6 to 1.8 times too high for five of nine films with much La or Zr, and only 0.4 to 0.6 of the four highest measured constants, those of Nb₂O₅, SrTa₂O₆, LaLuO₃ and a bismuth borate.", "electronic_dielectric_constant": 3.54, "static_dielectric_constant": 13.3, "mean_born_charges_e": {"Al": 2.94, "Hf": 4.77, "O": -2.16, "Si": 3.4}}, "run_times": ["r²SCAN+rVV10 relaxation, perturbation theory with a field and Allen–Feldman sums in our DFT code (99 atoms): 481 s on 16 vCPUs (AMD EPYC)."]}